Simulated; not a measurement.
{"material": "amorphous Al₇₇Y₂₃ oxide", "nominal_atomic_percent": {"Al": 30.8, "O": 60.0, "Y": 9.2}, "how_its_cells_were_made": "The learned potential PET-MAD-S 1.6 cooled 6 melts of about 100 atoms (starting temperature 3400 to 4100 K) at 76 to 90 K/ps, with its pressure corrected to DFT's, to 45% of their starting temperature, and then to 300 K in a few ps. VASP, in r²SCAN+rVV10 without spin, then relaxed each glass's atoms and volume at 0 K. Springs kept the hot anions from pairing. So fast a quench leaves more disorder than a real glass has, and the composition may really crystallise or unmix.", "cell": "Number 1 of 6. One cell's values scatter about the glass's.", "atoms_in_the_cell": {"Al": 31, "O": 60, "Y": 9}, "structure": {"method": "A learned potential's quench, last relaxed in r²SCAN+rVV10 by our DFT code.", "cubic_cell_side_angstrom": 10.591, "positions_angstrom": {"Al": [[7.69, 5.76, 5.07], [5.03, 1.88, 5.11], [9.07, 0.46, 4.43], [2.09, 4.92, 8.51], [9.0, 2.34, 9.27], [6.18, 7.0, 7.36], [0.13, 7.06, 8.19], [0.85, 0.35, 2.08], [5.07, 2.87, 0.47], [10.03, 6.95, 2.46], [2.81, 4.31, 0.52], [10.07, 0.6, 7.04], [5.99, 1.61, 8.47], [1.88, 7.3, 0.03], [9.55, 4.02, 3.7], [0.3, 9.84, 9.69], [2.8, 0.2, 6.79], [3.56, 3.23, 6.94], [4.07, 0.9, 1.81], [7.66, 7.17, 9.78], [7.08, 7.57, 3.21], [2.03, 6.39, 2.94], [9.29, 5.03, 9.38], [5.26, 4.81, 9.21], [9.62, 2.51, 1.23], [7.59, 9.93, 8.57], [6.85, 1.94, 3.04], [8.66, 8.25, 6.31], [1.62, 1.92, 8.94], [3.06, 7.9, 6.93], [4.6, 7.94, 1.47]], "O": [[7.64, 8.92, 10.08], [8.26, 5.81, 0.1], [8.16, 7.4, 4.86], [6.15, 6.39, 9.03], [2.54, 0.27, 2.57], [4.0, 4.61, 8.04], [9.17, 9.82, 5.73], [5.47, 2.32, 6.93], [9.27, 1.66, 5.73], [6.63, 2.6, 4.64], [0.26, 5.3, 8.55], [4.63, 7.25, 6.69], [3.55, 7.35, 2.8], [6.63, 5.74, 3.66], [10.55, 9.96, 0.85], [1.94, 6.67, 7.46], [10.48, 10.46, 3.51], [2.71, 8.48, 5.28], [0.8, 8.14, 9.47], [1.73, 0.31, 9.7], [5.91, 3.11, 9.44], [3.8, 3.15, 5.16], [1.89, 3.92, 6.99], [7.8, 0.43, 3.2], [3.56, 2.75, 1.57], [5.08, 1.18, 3.31], [5.83, 10.46, 8.68], [4.67, 4.65, 0.3], [2.39, 5.75, 10.08], [7.79, 1.29, 8.22], [10.51, 1.83, 8.35], [4.67, 1.17, 0.13], [2.99, 1.67, 7.77], [0.57, 2.05, 1.87], [5.74, 8.24, 4.12], [9.56, 9.98, 8.42], [9.68, 3.61, 10.49], [1.08, 0.06, 6.41], [2.14, 4.87, 2.03], [4.73, 9.71, 1.66], [6.21, 7.21, 1.57], [2.14, 3.37, 9.73], [4.04, 0.43, 5.57], [2.63, 5.52, 4.47], [0.53, 6.96, 3.89], [3.47, 8.06, 0.1], [8.91, 4.57, 5.27], [6.6, 5.58, 6.39], [7.26, 8.47, 7.38], [0.94, 7.16, 1.51], [0.53, 3.74, 4.27], [8.63, 2.9, 2.7], [8.64, 8.06, 2.39], [9.23, 5.4, 2.65], [3.16, 9.4, 7.8], [8.72, 1.33, 0.22], [8.42, 3.83, 8.38], [10.29, 7.56, 6.53], [8.95, 6.82, 8.61], [6.37, 2.9, 1.64]], "Y": [[7.17, 4.94, 1.68], [0.81, 5.32, 5.78], [0.62, 8.93, 4.97], [8.39, 9.96, 1.29], [7.72, 3.06, 6.5], [2.36, 3.2, 3.41], [4.61, 6.31, 4.69], [3.92, 9.99, 9.75], [4.13, 9.6, 3.92]]}}, "density": {"method": "The volume that VASP's r²SCAN+rVV10 gave after the learned potential's quench.", "known_error": "It was 4% from the measured density (root mean square) in 45 oxide glasses and dense films.", "g_per_cm3": 3.63}, "thermal_conductivity": {"method": "Calculated by the harmonic theory of Allen and Feldman, in r²SCAN+rVV10 without spin, by our plane-wave PAW DFT code. That relaxed the cell's atoms again at its volume, to 0.003 eV/Å, and found its force constants by perturbation theory, at 500 eV and Γ. They were interpolated to 4×4×4 wavevectors, with the long-ranged forces of the Born charges. A mode's diffusivity sums its couplings to the others by the heat flux, and we gave that sum's delta function a Gaussian's standard deviation of 1.4 meV, which is four spacings of the lower half of the modes. The modes have Bose–Einstein statistics, and the structure is frozen at every temperature. Anharmonicity, the long free paths of sound waves, any electrons' heat and a film's interfaces are left out.", "known_error": "It usually reads low, and it failed its check on films. For about 55 bulk oxide glasses at room temperature, it gave a median 0.8 of the measured value, and 0.65 to 1.1 for eight in ten. About a quarter of those were measured as diffusivities, which we multiplied by our own heat capacities. For 19 oxide and nitride films the median was 0.8 too, but that range was 0.5 to 1.6, and it predicted the changes between one laboratory's films no better than assuming none. In–Zn and In–Ga–Zn oxides read 0.45 to 0.75, and no oxide of Hf or Zr could be checked. Other temperatures are nearly unchecked, and the cold values can be much lower still, as Si₃N₄'s was at 100 K.", "at_300_k_w_per_m_k": 1.17, "along_x_y_and_z_at_300_k_w_per_m_k": [1.22, 1.15, 1.14], "by_temperature_w_per_m_k": {"100 K": 0.49, "150 K": 0.742, "200 K": 0.931, "250 K": 1.07, "300 K": 1.17, "400 K": 1.3, "500 K": 1.38, "600 K": 1.42}}, "dielectric_response": {"method": "Perturbation theory in r²SCAN+rVV10 by our DFT code, on a shifted 2×2×2 mesh, with the ions' part from the harmonic modes at Γ. One soft mode can dominate that part in a cell.", "known_error": "These weren't themselves checked against measurements. In 356 oxide cells both constants were a median 2% above those of a method in VASP, whose static constant erred by about 25% against measured oxides. That one was 1.6 to 1.8 times too high for five of nine films with much La or Zr, and only 0.4 to 0.6 of the four highest measured constants, those of Nb₂O₅, SrTa₂O₆, LaLuO₃ and a bismuth borate.", "electronic_dielectric_constant": 3.02, "static_dielectric_constant": 10.4, "mean_born_charges_e": {"Al": 2.73, "O": -1.95, "Y": 3.59}}, "run_times": ["r²SCAN+rVV10 relaxation, perturbation theory with a field and Allen–Feldman sums in our DFT code (100 atoms): 362 s on 16 vCPUs (AMD EPYC)."]}